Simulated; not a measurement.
{"material": "amorphous SiO₂/largely crystalline HfO₂ with an oxide layer of 50% Rb and 50% Ta", "family": "dipole layers between amorphous silica and largely crystalline hafnia", "design": {"dopant": "Rb", "codopant": "Ta", "share": 50}, "added_cations_1e14_per_cm2": {"Rb": 3.63, "Ta": 3.63}, "method": "Learned potentials made this structure. NEP89 quenched the two films, and PET-MAD relaxed them, and then, with every mass set to 25 u, melted the middle of the stack at 5000 K, held it at 3200 K for 4.5 ps, cooled it to 1400 K in 9 ps and then to 100 K, and relaxed it. r²SCAN at 500 eV (PAW, Γ point, dipole correction) then relaxed it for up to 12 steps, towards 0.12 eV/Å. Atoms tagged 0 stayed where the potentials put them, and those tagged 2 moved as one body. The undoped stacks' and crystalline oxides' values were calculated beforehand in the DFT code, with the same PAW files. A threshold shift is the vacuum step of a blank, which is the same stack with a layer of HfO₂, less this stack's.", "check_against_measurements": "This method missed its check: for six elements, differences between mean shifts were 0.32 V off, where 0.25 was allowed and predicting no change gives 0.44. That supports a large change's direction, and not its size. The other quantities are unchecked. No measured shift was compared for Rb.", "limits": "There is no silicon channel, gate metal or fixed charge, and the layer was put at the interface by hand. The potentials have no explicit long-range electrostatics. PET-MAD's energies favour large dipoles more than r²SCAN's do, so it probably exaggerates differences between layers. The slab's free faces can set its gap. The melt's height is fixed by an assumed volume for each oxide, which the added thickness mostly repeats.", "note": "This is one small glass. Its step scatters from glass to glass by 0.6 to 1.2 V, depending on the layer, so only the mean of many is a prediction. A state's shares are as the DFT code divides it among the atoms, and another division would give other shares.", "zero_of_the_shifts": "The blank only adds HfO₂ to HfO₂, which should shift nothing, yet its vacuum step lies 0.26 ± 0.05 V from that of the stack with no layer, for an unknown cause. So the zero of these shifts is unsure by about that much, and those from the blank were mostly more negative than the measured ones.", "threshold_shift_of_all_cells_V": {"mean": -1.18, "standard_error": 0.084, "cells": 128, "mean_from_the_stack_with_no_layer": -0.916}, "r2SCAN": {"vacuum_step_hafnia_less_silica_eV": -1.058, "slab_gap_eV": 4.137, "highest_filled_state_shares": {"O": 0.94, "Si": 0.04, "Hf": 0.0, "Ta": 0.0, "Rb": 0.01}, "lowest_empty_state_shares": {"O": 0.34, "Si": 0.01, "Hf": 0.09, "Ta": 0.56, "Rb": 0.0}, "threshold_shift_V": -0.307, "largest_force_left_eV_per_angstrom": 0.097, "dopants": {"Rb": {"effective_coordination_number": 6.69, "oxygen_bond_angstrom": 3.024, "share_of_its_oxygens_on_Si": 0.69, "share_of_its_oxygens_on_Hf": 0.19}, "Ta": {"effective_coordination_number": 5.04, "oxygen_bond_angstrom": 1.955, "share_of_its_oxygens_on_Si": 0.17, "share_of_its_oxygens_on_Hf": 0.61}}, "Si_O_Si_bridges": 46, "oxygens_on_one_Si": 5, "O_O_bonds": 0}, "structure_from_the_learned_potentials": {"cell_angstrom": [10.5, 10.5, 30.0], "elements": "O O O O O Si Si O Si Si Si Si O O O O O O Si O O O Si O Si Si O Si Si O O O O O O Si O O O O Si O O O O Si Si Si O O O Si Si Si O O O O O O O Si O O O Si O O Si Si O O Hf O O O Hf Hf O O O O Hf O O Hf O O Hf O Hf O O O Hf O O O O O Hf Hf O O O O O O O Hf O O O O O O O Hf Hf Hf Hf O O O O O Hf O O Hf Hf O O Hf Hf O O Hf Hf O Hf Hf O O Ta O O O Ta Rb O O O Rb O Ta Rb O O Ta O O O Rb", "tags": "00011101110100101100001110110011101000110001010010101100001001111000111112211211212111211122221112222112222221121112112221112222221211211211122111111111111111111111", "positions_angstrom": [[0.65, 7.372, 8.945], [7.923, 1.244, 9.174], [8.606, 9.774, 6.161], [10.125, 3.728, 12.637], [5.005, 8.435, 11.47], [8.004, 6.548, 10.244], [7.054, 9.508, 6.604], [6.619, 6.22, 11.062], [7.883, 2.888, 9.535], [6.081, 4.647, 11.141], [3.577, 5.791, 7.536], [4.072, 10.102, 13.996], [9.646, 9.429, 8.468], [1.666, 3.479, 5.609], [8.907, 7.903, 10.488], [0.365, 2.667, 7.707], [0.885, 5.777, 13.593], [2.954, 6.946, 11.248], [6.63, 6.561, 7.339], [2.725, 1.775, 7.23], [2.504, 6.864, 6.937], [7.392, 6.573, 8.784], [1.8, 1.622, 13.511], [1.33, 1.05, 12.015], [8.75, 4.353, 11.896], [6.426, 0.661, 8.911], [5.694, 0.365, 10.309], [9.837, 6.168, 14.105], [10.016, 9.482, 6.9], [9.395, 3.806, 5.836], [8.763, 2.925, 10.874], [9.606, 7.767, 14.532], [5.163, 0.058, 12.826], [0.58, 0.2, 6.717], [6.433, 3.605, 9.923], [1.262, 1.297, 7.72], [8.175, 3.65, 8.149], [7.003, 2.709, 5.91], [8.966, 5.296, 10.529], [4.453, 4.725, 11.112], [0.353, 3.848, 6.56], [1.536, 0.612, 9.149], [5.041, 6.431, 7.628], [3.232, 10.258, 10.862], [3.737, 4.37, 6.79], [3.901, 7.583, 12.428], [5.783, 1.675, 6.219], [3.136, 2.977, 6.225], [8.803, 5.802, 12.935], [4.432, 2.27, 5.492], [3.197, 0.975, 14.041], [7.929, 3.869, 6.563], [3.052, 5.452, 10.61], [1.671, 0.102, 10.695], [6.676, 9.743, 8.176], [6.801, 7.912, 6.434], [5.627, 1.62, 7.854], [6.175, 0.134, 5.777], [4.434, 6.555, 13.485], [0.434, 5.36, 7.177], [0.163, 8.031, 6.484], [10.21, 8.498, 9.673], [4.832, 9.618, 15.34], [7.077, 4.099, 12.346], [3.212, 8.867, 13.314], [0.928, 6.899, 7.39], [2.892, 5.455, 8.967], [7.207, 5.324, 6.452], [4.769, 10.03, 11.322], [1.107, 4.384, 12.714], [1.793, 4.652, 11.269], [2.04, 3.247, 13.435], [6.551, 2.291, 18.477], [1.498, 0.083, 22.495], [10.242, 8.188, 24.505], [3.383, 3.922, 20.585], [6.676, 7.674, 19.132], [3.245, 1.5, 22.979], [4.748, 1.184, 18.939], [8.5, 6.821, 19.159], [6.747, 0.13, 24.45], [7.134, 0.13, 18.411], [10.243, 6.748, 22.982], [9.887, 9.319, 19.995], [10.302, 3.941, 20.801], [8.574, 5.16, 20.366], [4.994, 7.863, 22.692], [3.386, 9.244, 20.668], [1.457, 10.332, 20.356], [8.493, 1.943, 19.184], [4.995, 9.336, 24.08], [8.506, 5.334, 22.496], [3.245, 0.13, 24.451], [8.492, 7.86, 22.694], [10.38, 2.59, 19.258], [2.97, 1.325, 20.683], [5.873, 1.35, 16.605], [6.741, 8.189, 24.508], [4.994, 2.614, 22.688], [6.746, 5.379, 24.451], [4.995, 4.085, 24.079], [1.604, 5.046, 20.429], [10.4, 6.476, 20.835], [10.248, 5.379, 24.455], [3.245, 5.381, 24.453], [3.246, 8.19, 24.506], [8.506, 0.083, 22.496], [1.497, 5.333, 22.496], [10.247, 0.128, 24.453], [10.487, 7.59, 19.106], [2.784, 2.127, 17.111], [8.495, 2.611, 22.693], [3.279, 6.491, 20.888], [10.052, 10.195, 16.648], [1.64, 8.85, 18.955], [1.494, 7.861, 22.695], [6.905, 3.979, 19.958], [3.323, 7.745, 19.312], [3.243, 6.75, 22.98], [6.742, 6.75, 22.982], [1.495, 9.336, 24.081], [1.735, 6.385, 18.868], [1.627, 3.625, 18.934], [10.285, 1.176, 20.853], [5.0, 0.087, 22.495], [10.247, 2.939, 24.503], [8.495, 9.334, 24.081], [6.743, 2.94, 24.504], [1.498, 2.611, 22.691], [1.497, 4.085, 24.08], [8.359, 0.188, 20.284], [3.247, 2.939, 24.505], [1.233, 1.006, 18.721], [5.136, 4.971, 20.304], [6.744, 1.501, 22.98], [4.777, 3.622, 18.57], [6.706, 6.38, 20.861], [8.498, 4.085, 24.08], [5.117, 10.317, 20.341], [6.62, 1.233, 20.863], [9.098, 3.943, 16.767], [10.246, 1.498, 22.979], [4.996, 5.336, 22.494], [7.249, 3.472, 16.99], [6.204, 10.072, 16.728], [7.414, 8.273, 17.231], [4.993, 8.972, 18.509], [0.575, 9.378, 10.754], [1.305, 0.913, 16.617], [4.8, 3.535, 15.132], [10.293, 2.437, 17.079], [2.229, 9.935, 16.358], [7.581, 9.918, 15.411], [2.429, 7.257, 15.612], [6.828, 9.134, 20.5], [9.081, 8.739, 16.18], [8.876, 0.72, 12.601], [0.763, 1.321, 14.701], [9.545, 5.277, 15.408], [3.265, 2.512, 19.002], [5.013, 6.448, 18.895], [10.091, 7.516, 17.158], [9.454, 4.499, 18.577], [6.85, 7.696, 13.554]]}, "structure_after_r2SCAN": {"cell_angstrom": [10.5, 10.5, 30.0], "elements": "O O O O O Si Si O Si Si Si Si O O O O O O Si O O O Si O Si Si O Si Si O O O O O O Si O O O O Si O O O O Si Si Si O O O Si Si Si O O O O O O O Si O O O Si O O Si Si O O Hf O O O Hf Hf O O O O Hf O O Hf O O Hf O Hf O O O Hf O O O O O Hf Hf O O O O O O O Hf O O O O O O O Hf Hf Hf Hf O O O O O Hf O O Hf Hf O O Hf Hf O O Hf Hf O Hf Hf O O Ta O O O Ta Rb O O O Rb O Ta Rb O O Ta O O O Rb", "tags": "00011101110100101100001110110011101000110001010010101100001001111000111112211211212111211122221112222112222221121112112221112222221211211211122111111111111111111111", "positions_angstrom": [[0.65, 7.372, 8.945], [7.923, 1.244, 9.174], [8.606, 9.774, 6.161], [10.157, 3.674, 12.603], [5.007, 8.358, 11.392], [8.027, 6.507, 10.228], [7.054, 9.508, 6.604], [6.649, 6.171, 11.054], [7.898, 2.872, 9.525], [6.107, 4.606, 11.14], [3.577, 5.791, 7.536], [4.054, 10.002, 13.942], [9.646, 9.429, 8.468], [1.666, 3.479, 5.609], [8.918, 7.864, 10.483], [0.365, 2.667, 7.707], [0.96, 5.726, 13.475], [2.938, 6.871, 11.239], [6.63, 6.561, 7.339], [2.725, 1.775, 7.23], [2.504, 6.864, 6.937], [7.392, 6.573, 8.784], [1.848, 1.572, 13.419], [1.38, 1.05, 11.928], [8.792, 4.309, 11.839], [6.426, 0.661, 8.911], [5.696, 0.337, 10.3], [9.917, 6.123, 13.968], [10.016, 9.482, 6.9], [9.395, 3.806, 5.836], [8.798, 2.886, 10.848], [9.708, 7.723, 14.338], [5.159, -0.046, 12.782], [0.58, 0.2, 6.717], [6.445, 3.56, 9.926], [1.262, 1.297, 7.72], [8.175, 3.65, 8.149], [7.003, 2.709, 5.91], [8.981, 5.235, 10.447], [4.478, 4.679, 11.094], [0.353, 3.848, 6.56], [1.536, 0.612, 9.149], [5.041, 6.431, 7.628], [3.24, 10.17, 10.795], [3.737, 4.37, 6.79], [3.917, 7.521, 12.374], [5.783, 1.675, 6.219], [3.136, 2.977, 6.225], [8.866, 5.768, 12.813], [4.432, 2.27, 5.492], [3.231, 0.914, 13.962], [7.929, 3.869, 6.563], [3.072, 5.39, 10.594], [1.69, 0.058, 10.659], [6.676, 9.743, 8.176], [6.801, 7.912, 6.434], [5.627, 1.62, 7.854], [6.175, 0.134, 5.777], [4.486, 6.503, 13.419], [0.434, 5.36, 7.177], [0.163, 8.031, 6.484], [10.204, 8.486, 9.671], [4.86, 9.463, 15.235], [7.123, 4.054, 12.327], [3.197, 8.788, 13.234], [0.928, 6.899, 7.39], [2.892, 5.455, 8.967], [7.207, 5.324, 6.452], [4.77, 9.956, 11.273], [1.149, 4.307, 12.645], [1.82, 4.543, 11.194], [2.09, 3.194, 13.388], [6.665, 2.105, 18.25], [1.603, -0.166, 22.24], [10.348, 7.939, 24.25], [3.485, 3.69, 20.341], [6.781, 7.451, 18.88], [3.35, 1.25, 22.723], [4.862, 0.977, 18.697], [8.607, 6.625, 18.928], [6.852, -0.119, 24.194], [7.218, -0.058, 18.204], [10.348, 6.499, 22.726], [10.01, 9.102, 19.769], [10.39, 3.718, 20.562], [8.67, 4.948, 20.121], [5.099, 7.614, 22.436], [3.506, 9.014, 20.422], [1.549, 10.108, 20.108], [8.596, 1.728, 18.951], [5.1, 9.087, 23.824], [8.611, 5.085, 22.24], [3.35, -0.119, 24.196], [8.597, 7.611, 22.438], [10.471, 2.383, 19.015], [3.076, 1.092, 20.429], [5.992, 1.193, 16.381], [6.846, 7.94, 24.252], [5.099, 2.365, 22.432], [6.851, 5.13, 24.195], [5.1, 3.836, 23.823], [1.692, 4.825, 20.175], [10.508, 6.247, 20.582], [10.353, 5.13, 24.2], [3.35, 5.132, 24.198], [3.351, 7.941, 24.25], [8.611, -0.166, 22.24], [1.602, 5.084, 22.24], [10.352, -0.121, 24.198], [10.592, 7.38, 18.865], [2.883, 1.917, 16.891], [8.6, 2.362, 22.438], [3.391, 6.248, 20.625], [10.113, 10.093, 16.534], [1.754, 8.64, 18.71], [1.599, 7.612, 22.439], [7.002, 3.765, 19.722], [3.432, 7.531, 19.074], [3.348, 6.501, 22.725], [6.847, 6.501, 22.726], [1.6, 9.086, 23.825], [1.834, 6.172, 18.616], [1.727, 3.406, 18.707], [10.397, 0.957, 20.605], [5.105, -0.162, 22.239], [10.352, 2.689, 24.247], [8.6, 9.085, 23.825], [6.848, 2.691, 24.249], [1.603, 2.362, 22.436], [1.602, 3.835, 23.825], [8.471, -0.029, 20.049], [3.352, 2.69, 24.249], [1.322, 0.793, 18.485], [5.226, 4.76, 20.049], [6.849, 1.252, 22.724], [4.882, 3.414, 18.33], [6.796, 6.156, 20.602], [8.603, 3.836, 23.824], [5.234, 10.098, 20.087], [6.73, 1.003, 20.62], [9.206, 3.797, 16.536], [10.351, 1.249, 22.723], [5.101, 5.086, 22.238], [7.375, 3.306, 16.777], [6.291, 9.911, 16.537], [7.523, 8.113, 17.014], [5.102, 8.768, 18.265], [0.583, 9.352, 10.744], [1.373, 0.746, 16.408], [4.869, 3.396, 15.026], [10.397, 2.292, 16.849], [2.242, 9.766, 15.979], [7.668, 9.773, 15.21], [2.525, 7.076, 15.519], [6.944, 8.907, 20.239], [9.177, 8.63, 15.998], [8.864, 0.752, 12.722], [0.761, 1.236, 14.544], [9.607, 5.23, 15.262], [3.373, 2.297, 18.784], [5.114, 6.23, 18.628], [10.201, 7.386, 16.929], [9.562, 4.316, 18.35], [6.894, 7.622, 13.459]]}, "run_times": ["melt and quench of 2 cells with the learned potential PET-MAD, 64 runs (164 atoms): 2,657 to 6,683 s each on 4 vCPUs (AMD EPYC, Intel Xeon).", "r²SCAN relaxation, 128 runs (164 atoms): 102 to 1,099 s each on 16 vCPUs (AMD EPYC, Intel Xeon).", "HSE06 single point, 4 runs (164 atoms): 450 to 1,037 s each on 16 vCPUs (AMD EPYC, Intel Xeon)."]}